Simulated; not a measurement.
{"formula": "KCoF3", "space_group": "Pm-3m", "property": "a calculation that gave no result", "of": "the optical frequencies, with the atoms that move in each", "method": {"name": "lattice dynamics at Γ, starting from the crystal as relaxed in revTPSS", "program": "VASP 6.6.1", "in_general": "The harmonic frequencies at the zone centre of the primitive cell are calculated in the ground state's own method and magnetic order, for a metal or an insulator. They leave out the longitudinal shift, anharmonicity and the rest of the zone, so they can't show that a crystal is stable. Against 15 or more crystals' measurements, r²SCAN's and HSE06's highest frequency was typically 2 or 3% off, more if soft. Our DFT code gives the force constants, or VASP the forces on displaced atoms, from which our own scripts take them. The scripts impose the crystal's symmetry and the acoustic sum rule, and find the modes."}, "notes": ["Its times may leave out other runs that it had begun."], "structure": {"cell": {"a": 4.077}, "sites": [["K", "1a", 0, 0, 0], ["Co", "1b", 0.5, 0.5, 0.5], ["F", "3c", 0, 0.5, 0.5]], "relaxed_in": "revTPSS", "starting_structure": "a measured one from the Crystallography Open Database"}, "notes_on_the_results": {"notes": ["The electrons settled in another state."]}, "run_times": {"this_calculation": ["VASP, revTPSS forces in one displaced cell for Γ phonons (10 atoms, 300 k-points, spin-polarised): 6.4 min on 16 vCPUs (AMD EPYC)."]}}